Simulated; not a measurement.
{"formula": "Y3Pd", "space_group": "Pnma", "property": "surface energy and work function", "of": {"face": "(0 1 0)", "termination": "Y, with YPd at 1.85 Å beneath it as cut"}, "method": {"name": "r²SCAN on a slab", "program": "dft", "known_error": "In our r²SCAN tests on four faces of Fe and Ni, work functions were 0.25 to 1.0 eV too low, and Fe's mean surface energy matched measurement; other magnets' are untested."}, "notes": ["The slab was started in the crystal's magnetic order, and no other was tried at the face.", "The surface stress is rough: in our test on one face of a metal, it went from 0.8 to 1.9 N/m with the mesh and the thickness.", "The cut breaks 21.9 Y–Y (3.59 to 3.63 Å) and 8.8 Y–Pd (3.48 Å) bonds per nm², for the two new faces together.", "The slab is bare and stoichiometric. A learned potential (PET-OMat) chose its cut and starting positions, from which r²SCAN relaxed it. A reconstruction may have been missed, and no other thickness was tried."], "caution": "The crystal's structure or ground state is in some doubt; see the notes after the results.", "values": {"surface_energy_J_per_m2": 1.1, "work_function_eV": 2.89, "tensile_surface_stress_averaged_over_directions_N_per_m": 0.4, "outer_atoms_move_out_from_slab_middle_A": {"Y": -0.16}}, "structure": {"cell": {"a": 7.077, "b": 9.902, "c": 6.452}, "sites": [["Y", "4c", 0.0308, 0.25, 0.1393], ["Y", "8d", 0.1752, 0.0633, 0.6766], ["Pd", "4c", 0.3849, 0.25, 0.941]], "relaxed_in": "r²SCAN", "starting_structure": "a calculated one from the Materials Project", "slab": {"atoms": 32, "thickness_A": 19.8, "surface_cell": {"a": 6.45, "b": 7.08, "gamma": 90.0}}}, "ground_state": {"method": "r²SCAN", "program": "dft", "energy_above_hull_meV_per_atom": 0, "magnetic_order": "ferromagnetic"}, "notes_on_the_results": {"notes": ["The remaining notes are on the crystal's structure and ground state.", "DFT often gives a metal weak moments that the real one lacks, so this one's may not be real."]}, "run_times": {"this_property": ["The learned potential PET-OMat, first guess at the structure, which DFT may not use (16 atoms): 11 s on 4 vCPUs (AMD EPYC).", "The learned potential PET-OMat, screening and relaxations of candidate slabs, 4 runs (at most 96 atoms): from 52 s (1 face) to 3.5 min (14 faces) on 16 vCPUs (AMD EPYC), summing to 6.3 min.", "r²SCAN relaxation in a fixed cell, 4 runs (32 atoms, spin-polarised, cell with vacuum): from 3.5 min (24 k-points, 5 steps) to 8.0 min (24 k-points, 6 steps) on 16 vCPUs (AMD EPYC), summing to 19 min.", "r²SCAN single point, 7 runs (spin-polarised): from 1.8 min (16 atoms, 540 k-points) to 9.6 min (32 atoms, 54 k-points, cell with vacuum) on 16 vCPUs (AMD EPYC), summing to 31 min.", "Together these used 15 vCPU-hours.", "These runs were for 4 cuts of its faces together."]}}